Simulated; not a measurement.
{"formula": "ScMgNiRh", "space_group": "F-43m", "property": "optical response and colour of a metal", "method": {"name": "r²SCAN", "program": "dft", "known_error": "In our tests on 21 metals, its reflectance near 633 nm missed the measured one by 4 percentage points in the median, but by 19 to 28 in copper, TiN and AuAl₂, and in an earlier test by 38 in VN."}, "notes": ["The spectrum is that of independent particles, without local fields or spin–orbit coupling. The free electrons' damping isn't calculated, but taken as 0.1 eV. The transitions between bands are smeared by 0.1 eV, and their lifetimes, which would smooth peaks and dips, are left out.", "A reflectance is a flat surface's at normal incidence, and the colour is that of its mirror reflection in daylight. They and ε are means over polarisations. The film is free-standing and has that mean ε, and the sunlight is AM1.5G. The sphere is far smaller than the wavelength, and a value for a range is a mean over photon energy. The dip is the lowest clear local minimum from 390 to 750 nm, and its place is only rough.", "These are the figures of the magnetic order that is given, and can change much with that order. The plasma energy and colour can be far off if the moments are false. Its magnetic order, with its orbitals, has less symmetry than the structure, and so adds to any difference between polarisations. Domains, or warmth, would average that part out.", "The lowest plasmon is taken as the first energy at which ε₁ rises through zero with an ε₂ under 2, or under 5 if that zero is sharp. The strongest peak of energy loss can lie far higher. Over 8 eV ε₁ often grazes zero, so the plasmon can be many eV wide, and another zero could have counted. Its energy hasn't been tested against measurement."], "caution": "The crystal's structure or ground state is in some doubt; see the notes after the results.", "values": {"unscreened_plasma_energy_of_free_electrons_eV": 3.83, "least_unscreened_plasma_energy_over_polarisations_eV": 3.58, "lowest_plasmon_eV": 12.92, "interband_onset_eV": null, "reflectance_percent": {"450 nm": 34, "550 nm": 51, "633 nm": 61, "650 nm": 62}, "permittivity_at_633_nm": {"ε1": -7.6, "ε2": 12}, "dip_in_reflectance": {"wavelength_nm": 450, "reflectance_percent": 34}, "interband_ε2": {"0.5 eV": 79, "0.75 eV": 46, "1 eV": 40, "1.25 eV": 25, "1.5 eV": 15, "2 eV": 11, "3 eV": 9.9, "5 eV": 8.3}, "plasmonic_quality_−ε1/ε2_at_633_nm": 0.64, "colour_CIELAB": {"L*": 77, "a*": 4, "b*": 18, "C*": 19}, "sunlight_absorbed_by_an_opaque_piece_percent": 37, "daylight_through_a_10_nm_film_percent": 42, "absorption_of_a_small_sphere_in_water_um2_per_um3": {"400 to 700 nm": 23, "700 to 1350 nm": 5.3}, "mean_interband_ε2_from_800_to_2500_nm": 38}, "structure": {"cell": {"a": 6.237}, "sites": [["Sc", "4a", 0, 0, 0], ["Mg", "4b", 0.5, 0.5, 0.5], ["Ni", "4c", 0.25, 0.25, 0.25], ["Rh", "4d", 0.75, 0.75, 0.75]], "relaxed_in": "r²SCAN", "starting_structure": "a calculated one from the Alexandria database"}, "ground_state": {"method": "r²SCAN", "program": "dft", "energy_above_hull_meV_per_atom": 62, "magnetic_order": "antiferromagnetic", "kind_of_order_is_decided_in_this_method": false}, "notes_on_the_results": {"notes": ["The free electrons' plasma energy is 3.83 eV (4.0 at 18° from a, 4.0 at 18° from b and 3.6 along c). The mean ε₁ first rises through zero at 2.55 eV, but with an ε₂ of 7.8 that is too damped to count as a plasmon. The lowest zero that is sharp, or has little loss, is the plasmon at 12.92 eV.", "Up to 8 eV, the mean ε₂ of the transitions between bands has a local peak of 13 at 3.4 eV. It is already over 1 at 0.3 eV, the lowest energy that is looked at, so no onset is given. A clear window, in which it stays under 1 just above the plasmon, is looked for only where the plasmon lies under 5 eV.", "Between 0.5 and 5 eV, a small sphere of it in water absorbs with its most prominent peak at 2.39 eV, where its cross-section for each volume is 31 μm² per μm³ and ε is −1.9 + 8.0i. By 5 eV that cross-section has risen further, to 63. The sphere's plasmon needs ε₁ near −3.5 and a small ε₂.", "The remaining notes are on the crystal's structure and ground state.", "The magnetic order is undecided, since the lowest states are too close to rank with confidence. DFT often gives a metal weak moments that the real one lacks, so this one's may not be real."]}, "run_times": {"this_property": ["r²SCAN single point with independent-particle optics (8 atoms, 1,728 k-points, 125 bands, k·p interpolation between the k-points, spin-polarised): 2.0 min on 16 vCPUs (AMD EPYC)."]}}